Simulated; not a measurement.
{"formula": "Rb7NaZn2O6", "space_group": "P-1", "property": "refractive index and optical absorption", "method": {"name": "r²SCAN by independent particles, moved to HSE06's gap, without excitons, local fields, phonons or spin–orbit coupling", "program": "dft", "known_error": "In our tests on 54 crystals with direct gaps over 1.2 eV, it missed the refractive index measured below the gap by 3% on average, while Abbe numbers were about a quarter too high, and absorption near the edge was often only half the measured."}, "notes": ["The onsets share the error of HSE06's gap. In our tests on 31 oxides and halides of Zn, Cd, Ga, In, Ge, Sn or Sb, HSE06's gap was nearly always narrower than the measured one, by 0.55 eV on average.", "The remaining notes are on the crystal's structure and ground state.", "The gap of an oxide of Zn, Cd, In or tetravalent Sn in r²SCAN is often half the real one."], "structure": {"cell": {"a": 7.088, "b": 9.402, "c": 11.204, "alpha": 105.83, "beta": 91.97, "gamma": 108.87}, "sites": [["Rb", "2i", 0.0137, 0.3774, 0.3149], ["Rb", "2i", 0.0264, 0.0173, 0.3162], ["Rb", "2i", 0.0634, 0.8391, 0.022], ["Rb", "2i", 0.2854, 0.563, 0.0896], ["Rb", "2i", 0.4517, 0.1651, 0.5972], ["Rb", "2i", 0.4653, 0.9839, 0.8141], ["Rb", "2i", 0.473, 0.6346, 0.6313], ["Na", "2i", 0.1966, 0.3869, 0.7834], ["Zn", "2i", 0.0814, 0.7533, 0.438], ["Zn", "2i", 0.4115, 0.2528, 0.0584], ["O", "2i", 0.1537, 0.7461, 0.2748], ["O", "2i", 0.1986, 0.3272, 0.5531], ["O", "2i", 0.2224, 0.1778, 0.162], ["O", "2i", 0.2715, 0.8364, 0.5831], ["O", "2i", 0.3099, 0.6723, 0.8786], ["O", "2i", 0.3189, 0.2479, 0.8946]], "relaxed_in": "r²SCAN", "starting_structure": "a calculated one from the Materials Project"}, "values": {"refractive_index_at_long_wavelengths": 1.74, "electronic_permittivity": 3.03, "refractive_index_at_589_nm": 1.79, "refractive_index_at_589_nm_by_polarisation": {"at 22° from b": 1.74, "at 22° from c": 1.81, "at 36° from a": 1.82}, "birefringence_at_long_wavelengths": 0.053, "birefringence_at_589_nm": 0.074, "abbe_number": 17, "onset_of_direct_absorption_at_1_per_μm_eV": 3.12, "onset_above_band_gap_eV": 0.06, "onset_of_direct_absorption_at_10_per_μm_eV": 4.53, "direct_absorption_at_589_nm_per_μm": 0, "efficiency_of_an_ideal_solar_cell_0.5_μm_thick_by_direct_absorption_percent": 3.2}, "ground_state": {"method": "r²SCAN", "program": "dft", "energy_above_hull_meV_per_atom": 1, "magnetic_order": "none"}, "notes_on_the_results": {"notes": ["Every transition is moved up by 0.93 eV, which makes the least direct gap 3.08 eV, as in HSE06. That is also its band gap, to within 0.02 eV.", "The transition across r²SCAN's least direct gap, at Γ, is weak: its Kane energy 2|p|²/m is 0.72 eV, as a mean over polarisations. That is summed over the 2 transitions within about 0.03 eV of the lowest. No transition at that point up to 3.0 eV higher has a mean Kane energy of 1 eV.", "Some polarisation reaches 1 per μm at 3.09 eV, and at 3.77 eV all of them do, a spread of 0.68 eV. The first polarisation lies at 28° from c and the last at 18° from b, 87° apart.", "Up to 10 eV, the mean ε₂, smoothed by 0.1 eV, has peaks of 2.4 at 6.1 eV and 2.4 at 7.9 eV.", "Sunlight (AM1.5G) offers 1.5 mA/cm² above the band gap of 3.07 eV, of which a film 500 nm thick on a mirror, with no reflection at its front, absorbs 1.3. With only the radiative loss of a perfect absorber with that gap, a film's efficiency would be 3.2%."]}, "run_times": {"this_property": ["HSE06 single point with band energies (32 atoms, 18 k-points, bands at 7 k-points): 56 s on 32 vCPUs (AMD EPYC).", "r²SCAN single point with independent-particle optics (32 atoms, 36 k-points, 260 bands, k·p interpolation between the k-points): 51 s on 16 vCPUs (AMD EPYC).", "r²SCAN single point with independent-particle optics (32 atoms, 36 k-points, 1 k-point for the optics, 52 empty bands): 29 s on 16 vCPUs (AMD EPYC).", "Together these used 51 vCPU-minutes."]}}